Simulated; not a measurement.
{"formula": "AgCuS", "space_group": "Pnma", "property": "Seebeck coefficient against doping and temperature", "of": {"carriers": "electrons"}, "method": {"name": "Boltzmann equation at a constant relaxation time, on r²SCAN's bands with spin–orbit coupling", "program": "The DFT code and BoltzTraP2 26.3.1", "known_error": "In our tests on 18 doped crystals with gaps under 1 eV in r²SCAN, it missed 76 measured coefficients by 24 μV/K in the median, and nine in ten by under 100. Our checks add no k-points between the lines that a note describes, so a value can occasionally be off by several times what they show, above all where many bands cross near an edge, as in a supercell."}, "notes": ["Each mass is that of one parabolic band with as many electrons and the same conductivity or Seebeck coefficient. Those are of the electrons alone, and count the undoped crystal's own among them.", "The values without an axis are for grains of all orientations side by side.", "While one sign of carrier conducts, the coefficient depends on how the relaxation time changes with energy, and not on its length. The second set of values has scattering in proportion to the density of states, which in doped crystals missed measurements by more, nearly always falling short, and sometimes had the wrong sign.", "Doping only moves the Fermi level in the static crystal's bands, which is crude at 10²¹ per cm³. Phonon drag and polarons are left out, and whether the crystal can be so doped or so heated isn't calculated.", "The remaining notes are on the crystal's structure and ground state.", "A measured crystal that otherwise matches it is reported with a distortion to a lower symmetry, which the calculated one lacks.", "r²SCAN puts Cu's and Ag's filled d levels too high, so such a compound's gap is typically 0.6 to 1.1 eV too narrow, and can close."], "caution": "Some of these results are doubtful; see the notes after them.", "structure": {"cell": {"a": 8.156, "b": 3.98, "c": 6.577}, "sites": [["Ag", "4c", 0.0127, 0.25, 0.1787], ["Cu", "4c", 0.24, 0.25, 0.8015], ["S", "4c", 0.2268, 0.25, 0.4519]], "relaxed_in": "r²SCAN", "starting_structure": "a measured one from the Crystallography Open Database"}, "values": {"net_doping_per_cm3": [1e+18, 1e+19, 1e+20, 1e+21], "seebeck_coefficient_microvolt_per_K": {"300 K": [-560, -364, -188, -79], "600 K": [-614, -490, -298, -126], "900 K": [-138, -419, -345, -157]}, "seebeck_coefficient_with_scattering_by_density_of_states_microvolt_per_K": {"300 K": [-507, -309, -121, -43], "600 K": [-511, -396, -207, -84], "900 K": [-59, -329, -269, -117]}, "seebeck_coefficient_by_axis_microvolt_per_K": {"a": {"300 K": [-555, -359, -181, -70], "600 K": [-664, -477, -285, -117], "900 K": [-538, -510, -335, -150]}, "b": {"300 K": [-564, -369, -208, -92], "600 K": [-567, -518, -327, -137], "900 K": [14, -365, -361, -162]}, "c": {"300 K": [-564, -367, -180, -74], "600 K": [-592, -476, -284, -123], "900 K": [-18, -369, -337, -158]}}, "conductivity_over_relaxation_time_1e18_per_ohm_m_s": {"300 K": [0.026, 0.26, 2.9, 40], "600 K": [0.036, 0.33, 3.4, 38], "900 K": [0.26, 0.44, 3.5, 36]}, "conductivity_over_relaxation_time_by_axis_1e18_per_ohm_m_s": {"a": {"300 K": [0.035, 0.36, 3.9, 47], "600 K": [0.044, 0.42, 4.3, 44], "900 K": [0.2, 0.48, 4.2, 41]}, "b": {"300 K": [0.02, 0.2, 2.2, 46], "600 K": [0.035, 0.31, 3.3, 44], "900 K": [0.36, 0.5, 3.8, 42]}, "c": {"300 K": [0.021, 0.22, 2.5, 28], "600 K": [0.028, 0.25, 2.6, 27], "900 K": [0.22, 0.34, 2.6, 26]}}, "undoped_seebeck_coefficient_microvolt_per_K": {"300 K": 259, "600 K": -34, "900 K": -76}, "undoped_seebeck_coefficient_with_scattering_by_density_of_states_microvolt_per_K": {"300 K": 388, "600 K": 59, "900 K": -5}, "undoped_seebeck_coefficient_by_axis_microvolt_per_K": {"a": {"300 K": -1023, "600 K": -686, "900 K": -532}, "b": {"300 K": 799, "600 K": 237, "900 K": 77}, "c": {"300 K": 90, "600 K": 35, "900 K": 48}}, "undoped_conductivity_over_relaxation_time_1e18_per_ohm_m_s": {"300 K": 8.2e-06, "600 K": 0.015, "900 K": 0.26}, "undoped_conductivity_over_relaxation_time_by_axis_1e18_per_ohm_m_s": {"a": {"300 K": 5.1e-06, "600 K": 0.01, "900 K": 0.18}, "b": {"300 K": 1.4e-05, "600 K": 0.022, "900 K": 0.36}, "c": {"300 K": 5.8e-06, "600 K": 0.012, "900 K": 0.22}}, "undoped_carriers_of_each_sign_per_cm3": {"300 K": 130000000000000.0, "600 K": 2.3e+17, "900 K": 4.1e+18}, "fermi_level_above_the_conduction_band_bottom_eV": {"300 K": [-0.1, -0.04, 0.04, 0.2], "600 K": [-0.25, -0.13, 0.0, 0.18], "900 K": [-0.32, -0.25, -0.07, 0.16]}, "conductivity_mass_in_electron_masses": {"300 K": [1.1, 1.1, 0.98, 0.7], "600 K": [0.87, 0.87, 0.83, 0.74], "900 K": [0.81, 0.81, 0.8, 0.78]}, "seebeck_mass_in_electron_masses": {"300 K": [1.7, 1.7, 1.9, 2.7], "600 K": [2.3, 2.3, 2.3, 2.4], "900 K": [2.3, 2.3, 2.3, 2.2]}, "highest_power_factor_over_relaxation_time_1e10_W_per_m_K2_s": {"300 K": 26, "600 K": 62, "900 K": 89}, "doping_at_that_power_factor_per_cm3": {"300 K": 8e+20, "600 K": 8e+20, "900 K": 9e+20}, "seebeck_coefficient_at_that_power_factor_microvolt_per_K": {"300 K": -90, "600 K": -143, "900 K": -163}, "with_a_coefficient_of_at_least_100_microvolt_per_K": {"highest_power_factor_over_relaxation_time_1e10_W_per_m_K2_s": {"300 K": 25}, "doping_at_that_power_factor_per_cm3": {"300 K": 6e+20}, "seebeck_coefficient_at_that_power_factor_microvolt_per_K": {"300 K": -102}}, "gap_of_these_bands_eV": 0.65}, "ground_state": {"method": "r²SCAN", "program": "dft", "energy_above_hull_meV_per_atom": 17, "magnetic_order": "none"}, "notes_on_the_results": {"notes": ["The undoped crystal's own electrons and holes change the coefficient by 10 μV/K or more up to 10¹⁸ per cm³ at 600 K and up to 10¹⁹ at 900 K, and the second set's often at heavier doping and lower temperature too. Those values hang on the gap, and on giving electrons and holes the same relaxation time. r²SCAN usually makes a gap too narrow.", "The bands have a gap of 0.65 eV, against a gap of 0.65 eV without spin–orbit coupling.", "Within 0.3 eV of their bottom, the conduction bands have minima at Γ (one valley), at a point near k = (0, 0.36, 0) (2 valleys, 0.09 eV higher) and at a point near k = (0.29, 0.5, 0.5) (2 valleys, shared by 2 bands, 0.11 eV higher). Here k is in the reciprocal axes of the conventional cell. Valleys with a barrier of under 15 meV between them count as one. Where two bands cross, the interpolation can make the crossing look like a valley.", "The sums count the calculated bands' states within 1.2 eV of the band edges, with BoltzTraP2's limit on the Fermi function's argument (fd._FD_XMAX) set to 60. For the second set, our script finds the mean squared velocity at each energy in bins of 0.005 meV, on up to eight randomly shifted k-meshes.", "BoltzTraP2 interpolated the bands from 744 k-points that symmetry leaves distinct, and misses further points near the edges by about 1 meV. The crystal's lattice planes lie up to 8.2 Å apart, so each k-point near a band edge was put on a line of 16 across the zone, at right angles to those planes. As a check, the sums were repeated with lines of half as many, and with a Fourier series that is smoother from one line to the next, each time with other random shifts. That changes the given tables of Seebeck coefficients and conductivities by 5% or less, with a coefficient's size taken as at least 86 μV/K and at most 500.", "The undoped values hang on the gap, and the coefficient above all on the assumption that electrons and holes have the same relaxation time. At 600 K the two sets disagree even in its sign, so the bands alone don't settle it. At 300 K they hold only for a perfect crystal, since a real one's defects can outnumber so few carriers.", "The highest power factor is sought among the dopings of 10¹⁷ to 10²¹ per cm³ that give the coefficient the carriers' own sign, and leave the Fermi level within 0.5 eV of the gap. At 300 K its coefficient is under 100 μV/K in size, so the carriers' own conduction of heat would leave a poor thermoelectric.", "The remaining notes are on the crystal's structure and ground state.", "The crystal's relaxation began in space group Pmc2_1 with 12 atoms in the primitive cell, and ended within 0.03 Å of the higher symmetry of space group Pnma."]}, "run_times": {"this_property": ["r²SCAN+SOC single point with band energies, 3 runs (12 atoms, 90 k-points): from 32 s (bands at 45 k-points) to 71 s (bands at 157 k-points) on 16 vCPUs (AMD EPYC), summing to 2.6 min.", "r²SCAN+SOC single point with band energies, 3 runs (12 atoms, 90 k-points): from 2.1 min (bands at 154 k-points) to 3.6 min (bands at 153 k-points) on 16 vCPUs (Intel Xeon), summing to 8.5 min.", "BoltzTraP2, band interpolation and Boltzmann transport, 3 runs (12 atoms, 10 bands): from 13 s (565 irreducible k-points) to 19 s (744 irreducible k-points) on 4 vCPUs (AMD EPYC), summing to 48 s.", "BoltzTraP2, band interpolation and search for valleys (12 atoms, 10 bands, 289 irreducible k-points): 3 s on 4 vCPUs (AMD EPYC).", "Together these used 3.0 vCPU-hours."]}}